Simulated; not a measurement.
{"formula": "Mg7Sb", "space_group": "Fm-3m", "property": "Mössbauer parameters", "of": {"nucleus": "121Sb"}, "method": {"name": "r²SCAN", "program": "dft", "known_error": "In our tests its isomer shifts missed 16 measured ones by 0.5 mm/s on average, and its quadrupole couplings missed 83 measured ones of various elements, three of them Sb's, by 10% in the median."}, "notes": ["The parameters are for atoms at rest. Velocities are for the γ ray of 37.13 keV.", "The isomer shift is against InSb, from the density at the nucleus by a straight line that is fitted to the measured shifts of 16 sites. In our tests that line put InSb itself at +0.47 mm/s, and not at zero. How well it ranks similar crystals hasn't been tested.", "The values leave out spin–orbit coupling."], "caution": "The crystal's structure or ground state is in some doubt; see the notes after the results.", "values": {"sites": {"Sb": {"isomer_shift_mm_per_s": -0.6, "quadrupole_coupling_mm_per_s": 0}}}, "structure": {"cell": {"a": 8.982}, "sites": [["Mg", "4a", 0, 0, 0], ["Mg", "24d", 0, 0.25, 0.25], ["Sb", "4b", 0.5, 0.5, 0.5]], "relaxed_in": "r²SCAN", "starting_structure": "a calculated one from the Alexandria database"}, "ground_state": {"method": "r²SCAN", "program": "dft", "energy_above_hull_meV_per_atom": 81, "magnetic_order": "none"}, "notes_on_the_results": {"notes": ["By Löwdin's projections, Sb's valence shell holds 1.92 s and 4.74 p electrons. These counts move charge from anions to cations, so they compare only between sites with like neighbours, and to about 0.03 electron. In a few test crystals an s electron was worth about −19 mm/s of shift, and a p electron +1.", "The remaining notes are on the crystal's structure and ground state.", "Learned potentials relaxed some other structures of this formula and put them higher, and DFT didn't calculate them, so one may still be lower."]}, "run_times": {"this_property": ["r²SCAN single point with electric field gradients, 2 runs (8 atoms): 7 s (1,024 k-points) and 11 s (13×13×13 k-mesh) on 4 vCPUs (AMD EPYC).", "r²SCAN single point (8 atoms, 8×8×8 k-mesh): 8 s on 4 vCPUs (AMD EPYC).", "Together these used 1.7 vCPU-minutes."]}}